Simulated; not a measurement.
{"formula": "AgGaTe2", "space_group": "I-42d", "property": "the electronic and static permittivities, Born charges and optical vibrations at Γ", "method": {"name": "the dielectric response, starting from the crystal as relaxed in PBE+D3", "program": "our DFT code", "as_run": ["Our DFT code calculated the response to a field and the vibrations at Γ by perturbation theory in PBE+D3, for the relaxed crystal. The k-mesh may be coarse for the vibrations. It wasn't refined further, since a small error in their forces would change the static permittivity by under 4%."], "in_general": "Perturbation theory gives the electronic permittivity and, except in most magnets, the Born charges. Where it can't take the ground state's functional, another stands in. Harmonic vibrations give the ions' part. Against measurements, r²SCAN's electronic permittivity was typically 5% off (HSE06's 2%), at worst 31% high or 66% low, and the top frequency 3%. Across 120 crystals, r²SCAN's static permittivity was typically 4% off below 20, and 21% above. Our DFT code gives the electrons' response and force constants. A repeat uses VASP. Our own scripts take slopes where runs give only forces or Berry phases, impose symmetry and sum rules, find the modes, and apply Gonze and Lee's formulas.", "caveats": ["In our tests r²SCAN's ε∞ was 7% above measurement in GaAs, but 29% in Cu₂O, whose band edge has d states."]}, "caution": "Some of these results are doubtful; see the notes after them.", "values": {"electronic_permittivity": null, "static_permittivity": null, "refractive_index": null, "birefringence": null, "lowest_optical_vibration_at_Γ_in_cm⁻¹": null, "highest_vibration_at_Γ_without_the_longitudinal_shift_in_cm⁻¹": null, "highest_vibration_at_Γ_with_the_longitudinal_shift_in_cm⁻¹": null}, "structure": {"cell": {"a": 6.316, "c": 12.108}, "sites": [["Ag", "4a", 0, 0, 0], ["Ga", "4b", 0, 0, 0.5], ["Te", "8d", 0.2656, 0.25, 0.125]], "relaxed_in": "PBE+D3", "starting_structure": "a measured one from the Crystallography Open Database"}, "notes_on_the_results": {"notes": ["Our DFT code calculated the response to a field and the vibrations at Γ by perturbation theory in PBE+D3, for the relaxed crystal. The k-mesh may be coarse for the vibrations. It wasn't refined further, since a small error in their forces would change the static permittivity by under 4%.", "This tool's values are printed only as calculated, and are too unsure to count as results. The response to a field didn't converge with the k-points. Our DFT code puts the error of ε∞ at 6.7.", "Electronic permittivity ε∞, with the ions held: 12.17 in the plane of a and b and 12.80 along c, with a mean of 12.38. Well below the gap and above the vibrations, the mean gives a refractive index of 3.518, and the birefringence is 0.090, with the higher index for a field along c. In PBE+D3, whose gaps are usually too narrow, the least direct gap is only 0.33 eV, so the index and the figures that follow from it may be too large. In our tests r²SCAN's ε∞ was 7% above measurement in GaAs, but 29% in Cu₂O, whose band edge has d states.", "Born charges in e, as means over directions: Ag +1.11, Ga +2.61, Te −1.86 (principal values −2.63, −1.59 and −1.34).", "Static permittivity, with the ions free and the cell held: 14.2 in the plane of a and b and 15.2 along c, with a mean of 14.5. Of the 2.13 that the ions add to the mean, 0.56 comes from the vibration at 202 cm⁻¹ (kinetic energy 75% Ga and 25% Te), 0.50 from that at 196 cm⁻¹ (57% Ga and 43% Te) and 0.41 from that at 196 cm⁻¹ (60% Ga and 40% Te). The lowest vibration that adds 0.1 or more is at 119 cm⁻¹ (65% Ag, 24% Te and 12% Ga), and adds 0.15. The polar vibrations' mean frequency, weighted by what each adds and taken over inverse squares, is 171 cm⁻¹. That leaves out those under 119 cm⁻¹, which together add only 0.07.", "Optical vibrations at Γ, without the longitudinal shift, in cm⁻¹: 24* (×2), 49*, 56, 61* (×2), 119* (×2), 126, 129, 132, 139*, 139, 143* (×2), 196* (×2), 196*, 202, 202* (×2). Those marked * are infrared-active. The lowest one's kinetic energy is 51% Ag and 44% Te, and the highest one's 75% Ga and 25% Te. With the field that a long polar wave brings, the highest frequency in any direction is 212 cm⁻¹."], "on_the_method": {"caveats": ["This tool's values are printed only as calculated, and are too unsure to count as results.", "In PBE+D3, whose gaps are usually too narrow, the least direct gap is only 0.33 eV, so the index and the figures that follow from it may be too large."]}}, "run_times": {"this_calculation": ["Our DFT code, PBE+D3 DFPT Γ-point phonons, permittivity and Born charges with their ground state (8 atoms, 147 k-points, 320-point k-mesh for the field's response in a reduced basis): 2.9 min on 16 vCPUs (AMD EPYC).", "Our DFT code, PBE+D3 DFPT permittivity and Born charges with their ground state (8 atoms, 800 k-points, 1,920-point k-mesh for the field's response in a reduced basis): 7.5 min on 32 vCPUs (Intel Xeon).", "Together these used 4.8 vCPU-hours."]}}